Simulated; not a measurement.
{"formula": "Ba3YAl2O8", "space_group": "P2/c", "property": "effective masses", "method": {"name": "r²SCAN without spin–orbit coupling or phonons, as the bare bands' conductivity masses, averaged over each edge's carriers at 300 K", "program": "The DFT code and BoltzTraP2 26.3.1", "known_error": "We have no test on magnets or on bands as narrow as its holes', whose masses depend strongly on the functional, and whose real carriers often hop as small polarons."}, "notes": ["A carrier's mass is the harmonic mean over directions.", "The distance to the next band is the least at one k-point, among the states within 0.1 eV of the edge.", "A density-of-states mass is that of one band with both spins which would hold as many carriers.", "The moments are held in their order, which a real crystal may have lost at 300 K. Another order, even of nearly the same energy, can halve or double a heavy mass.", "Coordinates of k are in the reciprocal axes of the conventional cell.", "The remaining notes are on the crystal's structure and ground state.", "Where the moments lie on non-metals, the gap in r²SCAN can be far narrower than a hybrid functional's.", "r²SCAN can choose the wrong magnetic order, or give one to a crystal that really has none."], "caution": "Some of these results are doubtful; see the notes after them.", "structure": {"cell": {"a": 7.449, "b": 5.87, "c": 10.195, "beta": 94}, "sites": [["Ba", "2e", 0, 0.2235, 0.25], ["Ba", "4g", 0.3308, 0.2516, 0.582], ["Y", "2f", 0.5, 0.251, 0.25], ["Al", "4g", 0.2304, 0.2489, 0.9108], ["O", "4g", 0.0026, 0.2239, 0.6331], ["O", "4g", 0.2789, 0.2526, 0.0824], ["O", "4g", 0.3292, 0.4929, 0.8465], ["O", "4g", 0.3394, 0.0106, 0.8478]], "relaxed_in": "r²SCAN", "starting_structure": "a calculated one from the Alexandria database"}, "values": {"electron_mass_mₑ": 2.8, "electron_masses_by_direction_mₑ": {"at 10° from [101]": 1.2, "along b": 7.5, "at 24° from a": 9.7}, "electron_density_of_states_mass_mₑ": 2.6, "effective_density_of_conduction_states_at_300_K_per_cm3": 1e+20, "conduction_bottom_at": "zone-boundary point k = (0.5, 0, 0)", "distance_to_the_next_conduction_band_of_its_spin_eV": 0.13, "distance_to_the_conduction_bottom_of_the_other_spin_eV": 3.35, "hole_mass_mₑ": 4.1, "hole_masses_by_direction_mₑ": {"at 13° from c": 3.0, "at 13° from the normal to the bc plane": 4.4, "along b": 5.5}, "hole_density_of_states_mass_mₑ": 6.5, "effective_density_of_valence_states_at_300_K_per_cm3": 4.1e+20, "valence_top_at": "Γ", "distance_to_the_next_valence_band_of_its_spin_eV": 0.0, "distance_to_the_valence_top_of_the_other_spin_eV": 0.04}, "ground_state": {"method": "r²SCAN", "program": "dft", "energy_above_hull_meV_per_atom": 64, "magnetic_order": "ferromagnetic", "kind_of_order_is_decided_in_this_method": false}, "notes_on_the_results": {"notes": ["HSE06 puts the valence top near k = (0.17, 0.1, −0.27), so the holes' masses may differ from these.", "The gap of these bands, 1.21 eV, is well under HSE06's, 2.32, so their edges may be other states than the real ones, or have other shapes.", "The remaining notes are on the crystal's structure and ground state.", "The crystal's relaxation began in space group P-3m1 with 14 atoms in the primitive cell, and didn't keep that symmetry.", "The magnetic order is undecided, since the lowest states are too close to rank with confidence.", "The gap depends on the order: in r²SCAN and on the same k-points, another state, with opposed spins and no net moment, has a gap that is 0.07 eV wider."]}, "run_times": {"this_property": ["r²SCAN single point with band energies, 6 runs (28 atoms, 90 k-points, spin-polarised): from 60 s (bands at 39 k-points) to 84 s (bands at 320 k-points) on 16 vCPUs (AMD EPYC), summing to 6.9 min.", "BoltzTraP2, band interpolation and Boltzmann transport (28 atoms, 21 bands, 684 irreducible k-points): 35 s on 4 vCPUs (AMD EPYC).", "Together these used 1.9 vCPU-hours."]}}